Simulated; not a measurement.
{"formula": "CsUS3", "space_group": "P6_3/mmc", "property": "refractive index and optical absorption", "method": {"name": "r²SCAN+rVV10 by independent particles, moved to HSE06's gap, without excitons, local fields, phonons or spin–orbit coupling", "program": "dft", "known_error": "We have no test on magnets, and in our tests on 54 other crystals with direct gaps over 1.2 eV, it missed the refractive index measured below the gap by 3% on average."}, "notes": ["Spin–orbit coupling, which is left out, splits a partly filled f shell, and may change the gap and this spectrum markedly.", "The onsets share the error of HSE06's gap. We have no test on such magnets, and in our tests on four magnetic dioxides of actinides HSE06 missed the measured gap by 0.3 eV on average.", "The remaining notes are on the crystal's structure and ground state.", "A partly filled 5f shell has several states in r²SCAN, and a calculation can end in one that is up to 0.1 eV per atom above the lowest, with another gap and another ranking of the magnetic orders.", "The ground state's moments on uranium are the spins alone, without the orbital moments that spin–orbit coupling brings. The real moments on uranium, and their order, may be quite different, or they may vanish.", "r²SCAN puts the filled 5f levels of uranium too high and the empty ones too low, so the real gap may be much wider than r²SCAN's.", "With spin–orbit coupling a gap in r²SCAN+rVV10 is usually too narrow, so it needn't be nearer the real one than the gap without.", "r²SCAN+rVV10 can choose the wrong magnetic order, or give one to a crystal that really has none."], "caution": "Some of these results are doubtful; see the notes after them.", "values": {"refractive_index_at_long_wavelengths": 2.3, "electronic_permittivity": 5.31, "refractive_index_at_589_nm": 2.6, "refractive_index_at_589_nm_by_polarisation": {"across c": 2.33, "along c": 3.08}, "birefringence_at_long_wavelengths": 0.448, "birefringence_at_589_nm": 0.757, "abbe_number": null, "onset_of_direct_absorption_at_1_per_μm_eV": 1.8, "onset_above_band_gap_eV": 0.02, "onset_of_direct_absorption_at_10_per_μm_eV": 2.46, "direct_absorption_at_589_nm_per_μm": 0.55, "efficiency_of_an_ideal_solar_cell_0.5_μm_thick_by_direct_absorption_percent": 16.5}, "structure": {"cell": {"a": 7.365, "c": 6.784}, "sites": [["Cs", "2c", "1/3", "2/3", 0.25], ["U", "2a", 0, 0, 0], ["S", "6h", 0.8424, 0.6848, 0.25]], "relaxed_in": "r²SCAN+rVV10", "starting_structure": "a calculated one from the Alexandria database"}, "ground_state": {"method": "r²SCAN+rVV10", "program": "dft", "energy_above_hull_meV_per_atom": 23, "magnetic_order": "antiferromagnetic"}, "notes_on_the_results": {"notes": ["Every transition is moved up by 0.92 eV, which makes the least direct gap 1.80 eV, as in HSE06. The band gap in HSE06 is 1.78 eV, and without phonons nothing is absorbed between the two.", "The transition across r²SCAN+rVV10's least direct gap is forbidden or nearly so: its Kane energy 2|p|²/m is under 0.01 eV. No transition at that point up to 3.0 eV higher has a mean Kane energy of 1 eV.", "Some polarisation reaches 1 per μm at 1.80 eV, but from 1.86 to 2.11 eV none does, and only at 2.61 eV do they all. By axis, it is first reached at 2.14 eV across c and 1.80 eV along c. In between, the strongest absorption falls back to 0.00 per μm, at 1.92 eV.", "Up to 9 eV, the mean ε₂, smoothed by 0.1 eV, has peaks of 4.6 at 4.2 eV, 4.4 at 5.1 eV, 5.4 at 6.4 eV and 3.8 at 7.9 eV.", "Light of 589 nm lies above the direct gap, so the index there is the real part of a complex one, which we haven't tested and which can change fast with the wavelength. The mean index rises by 0.2491 from 656 to 486 nm, for an Abbe number of 6.4, which doesn't count, since the crystal absorbs at or near those wavelengths.", "Sunlight (AM1.5G) offers 20.1 mA/cm² above the band gap of 1.78 eV, of which a film 500 nm thick on a mirror, with no reflection at its front, absorbs 12.2. With only the radiative loss of a perfect absorber with that gap, a film's efficiency would be 16.5%. That is as uncertain as the absorption near the edge.", "The shift exceeds the gap that it corrects, so the strength of the absorption near the edge is uncertain. Where that absorption is strong, the index is uncertain too, even at long wavelengths. In a magnet one shift for all transitions is crude, and those within an ion's own shell, which colour many such crystals, are missing. With uranium, spin–orbit coupling could lower the edge by anything from almost nothing to about 1.2 eV, and no value from this spectrum is corrected for that. If p, d or f levels of uranium form a band edge, spin–orbit coupling mixes them, which can brighten a weak or forbidden transition, though not one that parity forbids, and can shrink the spread between polarisations. r²SCAN+rVV10 misplaces the f levels of uranium, so the transitions from or to them are unreliable.", "A weaker band lies below the main absorption, and the onset at 1 per μm may be either's."]}, "run_times": {"this_property": ["HSE06 single point with band energies (20 atoms, 16 k-points, bands at 5 k-points, spin-polarised): 22 min on 16 vCPUs (Intel Xeon).", "HSE06 single point with band energies (20 atoms, 16 k-points, bands at 5 k-points, spin-polarised): 7.7 min on 32 vCPUs (Intel Xeon).", "PBEsol+U single point, 2 runs (20 atoms, 2×2×2 k-mesh, spin-polarised): 34 s to 2.8 min each on 4 vCPUs (Intel Xeon).", "PBEsol+U search for the lowest filling of the orbitals (20 atoms, 2×2×2 k-mesh, spin-polarised, light settings): 92 s on 4 vCPUs (Intel Xeon).", "r²SCAN+rVV10 single point with independent-particle optics, 2 runs (20 atoms, 108 k-points, spin-polarised): 3.0 min (1 k-point for the optics, 81 empty bands) and 3.8 h (159 empty bands, k·p interpolation between the k-points) on 16 vCPUs (Intel Xeon).", "Together these used 73 vCPU-hours."]}}